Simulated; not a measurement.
{"formula": "LaAg2Al4", "space_group": "Cmmm", "property": "relaxed structure and formation energy", "method": {"name": "r²SCAN", "program": "dft", "known_error": "On alloys and other crystals with few anions or none in our tests, it missed measured formation enthalpies by 0.05 eV per atom and volumes by 1.5% on average. Its competing phases and elements may have used any of our builds. Put on one zero, their energies agreed within 0.13 meV per atom in nine of ten, but about one magnetic run in fifty ended in another state."}, "notes": ["The hull is built from a list of measured and predicted phases of these elements, in the same method. Most of those were relaxed by a learned potential and then loosely by DFT, which in a few left the potential's cell as it was.", "In our tests the cohesive energies of 22 transition metals missed by 0.4 eV per atom on average, and a compound carries its elements' errors in proportion.", "The states at the Fermi level are averaged over about 0.1 eV.", "A label such as Al1 counts that element's sites, in the structure's order.", "The formation energy is relative to double hcp La, fcc Ag and fcc Al.", "Our list of phases has no other structure of this formula, so none was compared."], "values": {"formation_energy_eV_per_atom": -0.243, "energy_above_hull_meV_per_atom": 112, "cohesive_energy_eV_per_atom": 3.68, "band_gap_eV": 0.0, "states_at_fermi_level_per_eV_per_atom": 0.44, "unenhanced_sommerfeld_coefficient_mJ_per_K2_per_mol_of_atoms": 1.05, "density_g_per_cm3": 5.48, "volume_Å3_per_atom": 20.03, "magnetic_order": "none", "dimensions_of_bonding": 3, "is_polar": false, "nearest_neighbours_Å": {"Ag–Al": 2.58, "La–Ag": 3.44}, "neighbours": {"La": "8 Ag at 3.44 Å and 8 Al (4 at 3.46 and 4 at 3.49 Å)", "Ag": "5 Al (2 at 2.58, 2 at 2.60 and 1 at 3.03 Å), 1 Ag at 2.70 Å and 4 La at 3.44 Å", "Al1": "2 Ag at 2.60 Å, 8 Al (2 at 2.78, 2 at 2.81 and 4 at 3.16 Å) and 2 La at 3.49 Å", "Al2": "3 Ag (2 at 2.58 and 1 at 3.03 Å), 8 Al (2 at 2.81, 2 at 2.83 and 4 at 3.16 Å) and 2 La at 3.46 Å"}, "lowest_mixture_of_other_formulas": [{"formula": "LaAg2Al3", "space_group": "P6/mmm", "share_of_atoms": 0.857, "formation_energy_eV_per_atom": -0.414, "structure_is_from": "Alexandria"}, {"formula": "Al", "share_of_atoms": 0.143}], "energy_above_that_mixture_meV_per_atom": 112}, "structure": {"cell": {"a": 4.463, "b": 14.043, "c": 4.474}, "sites": [["La", "2a", 0, 0, 0], ["Ag", "4j", 0, 0.4039, 0.5], ["Al", "4i", 0, 0.3089, 0], ["Al", "4j", 0, 0.1879, 0.5]], "relaxed_in": "r²SCAN", "before_relaxation": {"source": "a calculated one from the Alexandria database", "space_group": "Cmmm", "cell": {"a": 4.372, "b": 15.006, "c": 4.356}, "sites": [["La", "2a", 0, 0, 0], ["Ag", "4j", 0, 0.4086, 0.5], ["Al", "4i", 0, 0.3085, 0], ["Al", "4j", 0, 0.1886, 0.5]]}}, "notes_on_the_results": {"notes": ["DFT reaches this structure both by itself and after a learned potential has taken the relaxation's first steps. No distortion of lower symmetry was looked for, except any that an order of spins or orbitals brings, so the crystal may be unstable against one.", "No lower state came from starting with parallel spins."]}, "run_times": {"relaxation_and_ground_state": ["The learned potential PET-MAD, first guess at the structure, which DFT may not use (7 atoms): 15 s on 4 vCPUs (Intel Xeon).", "r²SCAN single point, 6 runs (7 atoms): from 7 s (75 k-points, spin-polarised) to 19 s (216 k-points, spin-polarised, light settings) on 4 vCPUs, summing to 69 s.", "r²SCAN relaxation, 2 runs (7 atoms): 5 s (270 k-points, 6 steps) and 13 s (648 k-points, 5 steps) on 16 vCPUs.", "r²SCAN relaxation, 2 runs (7 atoms): 8 s (120 k-points, 4 steps) and 12 s (100 k-points, 10 steps) on 4 vCPUs (AMD EPYC).", "r²SCAN single point with band energies (7 atoms, 336 k-points, bands at 261 k-points): 5 s on 16 vCPUs (AMD EPYC).", "Together these used 13 vCPU-minutes."]}}